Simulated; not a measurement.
{"formula": "Hf6FeGa2", "space_group": "P-62m", "property": "magnetic ground state among collinear orders", "method": {"name": "r²SCAN", "program": "dft", "known_error": "On metals of V to Ni other than oxides and halides in our tests, it told rightly whether a magnet has a net moment or is an antiferromagnet in 82 of 96, made strong magnets' net moments 14% too large on average, and gave moments to 13 of 22 that have no magnetic order."}, "notes": ["The moments are spins alone, and a site's is that within a sphere whose radius is about 0.4 of its atom's shortest bond.", "A label such as Hf1 counts that element's sites, in the structure's order.", "The values with spin–orbit coupling rest on a further run, with no atom moved and the spins started along c. All the others leave it out.", "r²SCAN puts the magnetic metals Cr, Fe and Co too low in energy beside many of their compounds, so one that has been made can seem unstable, most of all where that element is among its competing phases.", "r²SCAN can give a metal moments that are too large, or that the real one lacks, and can choose the wrong order."], "caution": "Some of these results are doubtful; see the notes after them.", "structure": {"cell": {"a": 7.727, "c": 3.337}, "sites": [["Hf", "3f", 0.3971, 0, 0], ["Hf", "3g", 0.7489, 0, 0.5], ["Fe", "1a", 0, 0, 0], ["Ga", "2d", "1/3", "2/3", 0.5]], "relaxed_in": "r²SCAN", "starting_structure": "a calculated one from the Materials Project"}, "values": {"magnetic_order": "antiferromagnetic", "kind_of_order_is_decided_in_this_method": true, "net_moment_μB_per_formula_unit": 0.0, "site_moments_μB": {"Hf1": [0.03, -0.03, 0.0], "Hf2": [0.06, -0.06], "Fe": [1.31, -1.31]}, "with_spin_orbit": {"sizes_of_spin_moments_μB": {"Fe": 1.3}}, "without_it_on_the_same_k_points": {"sizes_of_spin_moments_μB": {"Fe": 1.31}}, "list_of_orders": [{"order": "the ground state's order (spins opposed in none of the Fe–Fe pairs at 3.32 Å and 2/3 at 7.75 Å)", "energy_meV_per_magnetic_atom": -10.4}, {"order": "parallel spins", "energy_meV_per_magnetic_atom": 0}, {"order": "spins opposed in half of the Fe–Fe pairs at 3.32 Å and 2/3 at 7.75 Å (0.7 μB on Fe)", "energy_meV_per_magnetic_atom": 28}, {"order": "spins opposed in half of the Fe–Fe pairs at 3.32 Å and none at 7.75 Å (0.7 μB on Fe)", "energy_meV_per_magnetic_atom": 29}]}, "ground_state": {"method": "r²SCAN", "program": "dft", "energy_above_hull_meV_per_atom": 33}, "notes_on_the_results": {"notes": ["By their coarse meshes of k-points, the list's energies can be several meV off.", "Spins are parallel out to 6.67 Å, and opposed in 2/3 of the Fe–Fe pairs at 7.73 Å and in 2/3 at 8.42 Å. The spins form alternating (100) layers, 6.7 Å apart.", "This is the lowest state found from 11 collinear starts. The list's distances and energies, per Fe, are from rougher runs with fewer k-points, on the structure relaxed from parallel spins. With the two compared states relaxed and with the full k-points, this state lies 14.1 meV per Fe below parallel spins. The list leaves out the state without moments, which lies at +32.", "In its magnetic order, a distortion shifts atoms by up to 0.02 Å, which is averaged out in the structure that is given."]}}